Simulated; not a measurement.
{"material": "amorphous Ge₃₄Te₃₉Se₂₇", "family": "selector and phase-change alloys", "design": {"base": "Ge", "second": "Te", "second_percent": 39, "third": "Se", "third_percent": 27, "fourth": null, "fourth_percent": 0}, "nominal_atomic_percent": {"Ge": 34.0, "Se": 27.0, "Te": 39.0}, "method": "One cell of this glass, which learned potentials quenched from the melt and DFT then relaxed. One cell's values scatter about the glass's. The melts were cooled under a load, which was chosen to bring six trial glasses near their measured densities. So fast a quench leaves more disorder than a real glass has, and the composition may really crystallise or unmix. VASP then calculated the cells in r²SCAN+rVV10 at one k-point, without spin. A cell counts as relaxed if no force is over 0.15 eV/Å. A learned potential proposes how the ions follow a strain or a field, and directions in which it slides are pinned. That can leave one cell's modulus a fifth too high. The moduli are Voigt's averages, an upper bound. Neighbours are counted within 0.4 Å of the sum of their covalent radii but not across four-membered rings, and their means are over the atoms. The mean bond length averages each kind of bond's median. The formation energy is from the elements' crystals and molecules, whose runs had their own cutoff and k-meshes, with no correction. The electrons' responses are plain r²SCAN's. The spectrum is of independent electrons on a finer mesh, with the empty bands raised by HSE06's shift. Tauc's line is fitted where α is 100,000 to 400,000 per cm. The index is at 1550 nm, from that spectrum alone. The index leaves out the defects' absorption, below the Tauc gap or under 0.25 eV in r²SCAN. A nearly gapless cell's index can be a fifth from the others'.", "check_against_measurements": {"summary": "Against measurements on chalcogenide films and glasses, this method's mean error, and its root-mean-square error in a change, were: density 3% low and 4% (32 cases, and 1 with no value); Young's modulus 14% low and 20% (32 cases); index 7% high and 11% (18 cases); dielectric constant κ 4% high and 24% (8 cases, and 2 with no value); Tauc gap 22% low and 29% (27 cases). Over amorphous materials of all sorts, they were 1% high and 2% for 50 bond lengths, and 1% high and 13% for 53 coordination numbers. Between like materials the Tauc gap did no better than predicting no change. There were too few cases to judge dielectric constant κ. No formation energy or thermal conductivity was compared.", "properties": {"density": {"bar": "met", "least_change_taken_as_resolved": "10%"}, "Young's modulus": {"bar": "missed, with an error in a change of 20%, against a bar of 13% and 44% for predicting no change", "least_change_taken_as_resolved": "22%"}, "refractive index": {"bar": "missed, with an error in a change of 11%, against a bar of 3.5% and 22% for predicting no change", "least_change_taken_as_resolved": "13%"}, "mean bond length": {"bar": "missed, with an error in a change of 2.7% among films, against a bar of 2% and 22% for predicting no change", "least_change_taken_as_resolved": "4%"}, "mean coordination number": {"bar": "missed, with an error in a change of 13% (15% among films), against a bar of 10% and 69% for predicting no change", "least_change_taken_as_resolved": "17%"}}, "failed": {"Tauc gap, between like materials": "an error in a change of 29%, against a bar of 9% and 24% for predicting no change"}}, "atoms_in_the_cell": {"Ge": 34, "Se": 27, "Te": 39}, "density_g_per_cm3": 4.847, "youngs_modulus_gpa": 15.274, "mean_coordination": 2.72, "mean_bond_length_angstrom": 2.569, "formation_energy_ev_per_atom": -0.039, "static_dielectric_constant": 17.38, "refractive_index": 3.439, "tauc_gap_ev": 0.865, "bulk_modulus_gpa": 14.381, "shear_modulus_gpa": 5.772, "electronic_dielectric_constant": 11.293, "hse06_gap_between_levels_at_gamma_ev": 0.853, "failures": [], "structure_from_the_learned_potential": {"cubic_cell_side_angstrom": 14.752, "positions_angstrom": {"Ge": [[10.453, 8.776, 3.765], [1.121, 3.126, 5.47], [8.362, 3.269, 13.669], [2.493, 1.46, 2.626], [7.352, 6.543, 3.807], [0.697, 10.408, 4.988], [5.236, 7.324, 6.824], [9.448, 3.889, 6.681], [5.177, 12.116, 6.775], [6.883, 0.702, 8.022], [6.325, 0.19, 1.835], [12.8, 11.854, 7.034], [7.581, 11.707, 3.892], [7.16, 11.462, 9.723], [8.608, 0.495, 4.658], [0.217, 14.45, 4.966], [8.713, 9.993, 13.534], [1.408, 11.352, 14.223], [14.42, 2.527, 8.891], [11.762, 1.41, 13.375], [13.243, 4.472, 11.824], [10.432, 11.311, 10.426], [12.713, 9.977, 13.39], [12.179, 3.543, 8.468], [1.115, 4.826, 2.183], [14.242, 13.421, 12.084], [4.194, 6.126, 3.352], [13.733, 6.883, 11.836], [14.138, 8.681, 2.2], [4.991, 11.476, 12.993], [5.538, 4.111, 8.134], [9.068, 0.109, 0.621], [12.848, 8.771, 9.071], [0.065, 0.033, 8.662]], "Se": [[10.472, 2.016, 8.0], [7.119, 10.875, 7.383], [6.083, 4.613, 3.353], [6.301, 0.763, 4.174], [12.642, 13.827, 8.365], [0.862, 5.295, 4.511], [4.817, 14.275, 7.734], [12.645, 3.551, 13.919], [7.531, 7.151, 6.108], [1.558, 14.167, 6.901], [14.129, 8.414, 4.53], [6.826, 2.714, 6.681], [11.686, 8.08, 12.08], [8.731, 13.149, 10.17], [3.189, 2.229, 4.753], [4.126, 5.243, 6.618], [0.652, 2.587, 1.586], [6.557, 1.577, 10.26], [13.891, 1.812, 5.131], [4.292, 1.418, 1.109], [11.346, 4.58, 10.436], [12.514, 0.179, 11.454], [14.615, 7.174, 9.671], [1.4, 14.082, 2.925], [1.384, 3.725, 7.767], [3.182, 5.439, 1.26], [0.329, 3.159, 11.076]], "Te": [[12.253, 5.158, 6.441], [5.501, 12.242, 2.205], [7.486, 6.608, 0.011], [8.839, 14.097, 7.004], [1.675, 9.893, 1.65], [11.912, 0.382, 0.941], [5.317, 7.777, 9.374], [9.542, 13.41, 3.069], [13.902, 6.243, 1.066], [4.213, 2.429, 9.612], [4.3, 9.046, 13.448], [9.382, 1.333, 12.296], [9.732, 6.292, 2.845], [13.323, 12.465, 4.504], [10.086, 2.591, 4.371], [1.598, 14.206, 10.749], [9.379, 5.577, 13.07], [3.489, 10.485, 8.024], [8.677, 2.725, 1.452], [8.473, 9.839, 2.184], [13.867, 11.037, 11.068], [10.702, 11.785, 13.207], [4.828, 12.323, 10.53], [3.623, 9.002, 5.653], [3.276, 13.124, 14.062], [11.275, 7.731, 7.183], [7.067, 5.626, 9.577], [11.878, 9.779, 1.603], [1.819, 9.85, 12.0], [10.487, 10.792, 7.078], [0.687, 7.662, 13.663], [5.352, 5.909, 13.123], [8.399, 9.424, 10.755], [3.911, 12.52, 4.5], [7.227, 12.218, 13.978], [14.153, 12.996, 14.635], [0.026, 10.318, 7.667], [5.872, 8.394, 2.648], [5.788, 3.194, 13.159]]}}, "structure_relaxed_by_dft": {"cubic_cell_side_angstrom": 14.859, "positions_angstrom": {"Ge": [[10.43, 8.852, 3.838], [1.219, 3.262, 5.481], [8.856, 3.436, 13.989], [2.421, 1.447, 2.657], [7.271, 6.623, 4.021], [0.457, 10.808, 4.71], [5.339, 7.419, 7.088], [9.634, 4.145, 6.291], [5.067, 12.136, 7.02], [6.873, 0.675, 8.081], [6.181, 14.832, 1.869], [12.882, 12.073, 7.071], [7.475, 11.776, 4.009], [7.301, 11.519, 9.749], [8.537, 0.381, 4.708], [0.12, 14.699, 4.996], [8.925, 9.992, 13.535], [1.47, 11.326, 14.319], [14.513, 2.614, 8.782], [12.002, 1.377, 13.488], [13.288, 4.505, 11.718], [10.647, 11.531, 10.494], [12.857, 10.039, 13.432], [12.306, 3.656, 8.276], [1.134, 4.881, 2.134], [14.45, 13.482, 12.086], [4.165, 6.234, 3.117], [13.736, 6.939, 11.725], [14.127, 8.647, 2.18], [5.123, 11.27, 13.11], [5.739, 4.144, 8.363], [9.195, 0.049, 0.613], [13.0, 8.967, 8.927], [0.054, 0.126, 8.673]], "Se": [[10.612, 2.199, 7.548], [7.115, 10.995, 7.389], [5.973, 4.696, 3.536], [6.249, 0.688, 4.213], [12.732, 13.987, 8.497], [1.185, 5.443, 4.471], [4.783, 14.327, 7.977], [12.822, 3.584, 13.881], [7.606, 7.302, 6.25], [1.49, 14.287, 6.887], [14.223, 8.632, 4.53], [6.815, 2.695, 6.783], [11.745, 8.215, 12.036], [8.821, 13.277, 10.19], [3.208, 2.219, 4.751], [4.264, 5.309, 6.936], [0.573, 2.634, 1.699], [6.79, 1.466, 10.361], [14.025, 2.028, 5.198], [4.181, 1.286, 1.142], [11.366, 4.373, 10.347], [12.644, 0.105, 11.568], [14.621, 7.182, 9.538], [1.271, 14.223, 2.965], [1.448, 3.816, 7.769], [3.179, 5.356, 1.085], [0.298, 3.237, 10.998]], "Te": [[12.279, 5.342, 6.283], [5.263, 12.246, 2.408], [7.54, 6.705, 0.1], [8.873, 14.196, 7.08], [1.579, 9.808, 1.624], [11.918, 0.435, 1.001], [5.516, 7.846, 9.633], [9.455, 13.411, 3.076], [13.93, 6.197, 1.125], [4.494, 2.492, 9.954], [4.249, 8.896, 13.544], [9.579, 1.424, 12.55], [9.625, 6.348, 3.016], [13.104, 12.906, 4.585], [10.16, 2.423, 4.071], [1.637, 14.361, 10.702], [9.757, 5.812, 13.562], [3.572, 10.43, 8.445], [8.445, 2.634, 1.721], [8.35, 9.888, 2.279], [13.969, 11.104, 11.074], [10.837, 11.868, 13.324], [4.972, 12.296, 10.721], [3.484, 8.915, 6.073], [3.428, 12.985, 14.113], [11.312, 8.054, 7.036], [7.359, 5.699, 9.637], [11.835, 9.593, 1.479], [1.769, 9.799, 12.064], [10.574, 10.959, 7.203], [0.585, 7.637, 13.626], [5.59, 5.798, 13.264], [8.692, 9.531, 10.7], [3.782, 12.627, 4.765], [7.303, 12.088, 14.147], [14.439, 13.102, 14.652], [0.034, 10.522, 7.482], [5.853, 8.538, 2.838], [6.303, 3.116, 13.696]]}}, "run_times": ["melt and quench on a learned NEP in LAMMPS, and an anneal on PET-MAD-S 1.6, 6 runs (100 atoms): 1,105 to 1,145 s each on 4 vCPUs (AMD EPYC).", "r²SCAN+rVV10 relaxation in VASP, 6 runs (100 atoms): 768 to 1,789 s each on 16 vCPUs (AMD EPYC).", "r²SCAN response to a field in VASP, 3 runs (100 atoms): 3,252 to 7,181 s each on 16 vCPUs (AMD EPYC).", "r²SCAN+rVV10 force constants in VASP, 3 runs (100 atoms): 691 to 853 s each on 16 vCPUs (AMD EPYC).", "r²SCAN+rVV10 elastic constants in VASP, 6 runs (100 atoms): 1,139 to 1,804 s each on 16 vCPUs (AMD EPYC).", "HSE06 levels in VASP, 4 runs (100 atoms): 159 to 401 s each on 16 vCPUs (AMD EPYC).", "r²SCAN optical spectrum in VASP, 4 runs (100 atoms): 751 to 895 s each on 16 vCPUs (AMD EPYC).", "r²SCAN response to a field in VASP, with no result: 8,760 s on 16 vCPUs (AMD EPYC)."]}